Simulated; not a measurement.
{"formula": "CuInTeS", "space_group": "I2_12_12_1", "property": "relaxed structure and formation energy", "method": {"name": "r²SCAN+rVV10", "program": "dft", "known_error": "On compounds with a large volume per atom in our tests, it missed measured formation enthalpies by 0.06 eV per atom and volumes by 1.7% on average. Its competing phases and elements may have used any of our builds. Put on one zero, their energies agreed within 0.13 meV per atom in nine of ten, but about one magnetic run in fifty ended in another state."}, "notes": ["A learned potential took the relaxation's first steps, and DFT finished it. No distortion of lower symmetry was looked for, except any that an order of spins or orbitals brings, so the crystal may be unstable against one.", "The values with spin–orbit coupling rest on a further run, with no atom moved. All the others leave it out.", "The hull is built from a list of measured and predicted phases of these elements, in the same method. Most of those were relaxed by a learned potential and then loosely by DFT, which in a few left the potential's cell as it was.", "In our tests the cohesive energies of 22 transition metals missed by 0.4 eV per atom on average, and a compound carries its elements' errors in proportion.", "The formation energy is relative to fcc Cu, fcc In, trigonal Te and orthorhombic S₈.", "Our list of phases has no other structure of this formula, so none was compared.", "Its two gaps alone don't show whether spin–orbit coupling has inverted the bands.", "r²SCAN+rVV10 puts Cu's and Ag's filled d levels too high, so such a compound's gap is typically 0.6 to 1.1 eV too narrow, and can close."], "caution": "Some of these results are doubtful; see the notes after them.", "structure": {"cell": {"a": 5.834, "b": 5.889, "c": 11.711}, "sites": [["Cu", "4c", 0, 0.25, 0.1512], ["In", "4c", 0, 0.25, 0.6344], ["Te", "4b", 0.25, 0.4557, 0], ["S", "4a", 0.2295, 0, 0.25]], "relaxed_in": "r²SCAN+rVV10", "before_relaxation": {"source": "a calculated one, made by putting other elements into a structure from the Materials Project or the Crystallography Open Database and relaxing it with the learned potential PET-OMat", "space_group": "I2_12_12_1", "cell": {"a": 5.92, "b": 5.944, "c": 11.905}, "sites": [["Cu", "4c", 0, 0.25, 0.1524], ["In", "4c", 0, 0.25, 0.6337], ["Te", "4b", 0.25, 0.4517, 0], ["S", "4a", 0.2288, 0, 0.25]]}}, "values": {"formation_energy_eV_per_atom": -0.436, "energy_above_hull_meV_per_atom": 47, "cohesive_energy_eV_per_atom": 3.53, "band_gap_eV": 0.21, "gap_is_direct": true, "least_direct_gap_eV": 0.21, "density_g_per_cm3": 5.58, "volume_Å3_per_atom": 25.15, "magnetic_order": "none", "formation_energy_with_spin_orbit_eV_per_atom": -0.432, "band_gap_with_spin_orbit_eV": 0.12, "least_direct_gap_with_spin_orbit_eV": 0.12, "dimensions_of_bonding": 3, "is_polar": false, "nearest_neighbours_Å": {"Cu–S": 2.3, "In–S": 2.55, "Cu–Te": 2.59}, "neighbours": {"Cu": "2 S at 2.30 Å (120° apart) and 2 Te at 2.59 Å [CuS₂Te₂ tetrahedron, angles 94 to 120°]", "In": "2 S at 2.55 Å and 2 Te at 2.76 Å [InS₂Te₂ tetrahedron, angles 106 to 116°]", "Te": "2 Cu at 2.59 Å and 2 In at 2.76 Å", "S": "2 Cu at 2.30 Å (109° apart) and 2 In at 2.55 Å"}, "shortest_distances_of_other_pairs_Å": {"Cu–Cu": 3.75, "Cu–In": 3.85}, "lowest_mixture_of_other_formulas": [{"formula": "CuInS2", "space_group": "I-42d", "share_of_atoms": 0.5, "formation_energy_eV_per_atom": -0.633, "structure_is_from": "the Materials Project"}, {"formula": "CuInTe2", "space_group": "I-42d", "share_of_atoms": 0.5, "formation_energy_eV_per_atom": -0.333, "structure_is_from": "the Materials Project"}], "energy_above_that_mixture_meV_per_atom": 47}, "notes_on_the_results": {"notes": ["With a gap as narrow as this crystal's, r²SCAN+rVV10 can put the wrong valley lowest, as it does in Ge.", "Through its 2 Te and 2 S, Cu shares corners with 4 Cu (Cu–S/Te–Cu 109 to 124°) and 8 In. Through its 2 Te and 2 S, In shares corners with 8 Cu and 4 In (In–S/Te–In 102 to 103°).", "No moments survive from a start with parallel spins.", "The band gap is direct, at Γ."]}, "run_times": {"relaxation_and_ground_state": ["r²SCAN+rVV10 single point, 6 runs (8 atoms): from 8 s (72 k-points, light settings) to 23 s (256 k-points) on 4 vCPUs (AMD EPYC), summing to 82 s.", "r²SCAN+rVV10 relaxation (8 atoms, 96 k-points, 6 steps): 9 s on 16 vCPUs (AMD EPYC).", "r²SCAN+rVV10 single point with band energies (8 atoms, 128 k-points, bands at 115 k-points): 13 s on 16 vCPUs (AMD EPYC).", "r²SCAN+rVV10 single point with band energies (8 atoms, 128 k-points, bands at 4 k-points): 13 s on 4 vCPUs (AMD EPYC).", "r²SCAN+rVV10+SOC single point with band energies, 2 runs (8 atoms, 72 k-points): 11 s (bands at 10 k-points) and 14 s (with a search for the band edges over many further k-points) on 16 vCPUs (AMD EPYC).", "Together these used 19 vCPU-minutes."]}}